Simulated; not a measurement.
{"formula": "U6Fe16Si7", "space_group": "Fm-3m", "property": "relaxed structure and formation energy", "method": {"name": "r²SCAN", "program": "dft", "known_error": "On compounds of Pa to Cm in our tests, with or without rVV10, it missed over 50 measured formation enthalpies by 0.07 to 0.08 eV per atom and 147 volumes by 2.2% on average. Its competing phases and elements may have used any of our builds. Put on one zero, their energies agreed within 0.13 meV per atom in nine of ten, but about one magnetic run in fifty ended in another state."}, "notes": ["A learned potential took the relaxation's first steps, and DFT finished it. No distortion of lower symmetry was looked for, except any that an order of spins or orbitals brings, so the crystal may be unstable against one.", "The values with spin–orbit coupling rest on a further run, with no atom moved and the spins started along c. All the others leave it out. With Pa to Cm we haven't tested the coupling's effect on the formation energy against measurement, and it can differ much between functionals and between programs.", "The hull is built from a list of measured and predicted phases of these elements, in the same method. Most of those were relaxed by a learned potential and then loosely by DFT, which in a few left the potential's cell as it was.", "In our tests the cohesive energies of 22 transition metals missed by 0.4 eV per atom on average, and a compound carries its elements' errors in proportion.", "In our tests the cohesive energies of Th to Cm missed by up to 1 eV per atom.", "The states at the Fermi level are averaged over about 0.1 eV.", "A label such as Fe1 counts that element's sites, in the structure's order.", "r²SCAN puts the magnetic metals Cr, Fe and Co too low in energy beside many of their compounds, so one that has been made can seem unstable, most of all where that element is among its competing phases. In our tests, the formation energies of CoSb, Co₂P, Zr₂Co, HfCo₂, FeGe, FeSi and Cr₃Si lay about 0.1 to 0.2 eV per atom above measured ones, but those of Pt's alloys with Cr or Fe (CrPt₃, FePt, FePt₃ and Fe₃Pt) lay about as far below.", "A partly filled 5f shell has several states in r²SCAN, and a calculation can end in one that is up to 0.1 eV per atom above the lowest, with another gap and another ranking of the magnetic orders. In our tests, r²SCAN's volumes for metals with moments on uranium ran from 4% too small to 7% too large.", "The moments on uranium are the spins alone, without the orbital moment, which opposes the spin and is usually as large or larger. The real moments on uranium, and their order, may be quite different, and in many such metals they vanish.", "Uranium has no stable isotope, so this crystal is radioactive.", "DFT can miss strong correlation in the 5f bands of uranium, so the real states at the Fermi level may be quite different.", "r²SCAN can give a metal moments that are too large, or that the real one lacks, and can choose the wrong order."], "structure": {"cell": {"a": 11.897}, "sites": [["U", "24e", 0.2847, 0, 0], ["Fe", "32f", 0.1225, 0.1225, 0.1225], ["Fe", "32f", 0.3256, 0.3256, 0.3256], ["Si", "4a", 0, 0, 0], ["Si", "24d", 0, 0.25, 0.25]], "relaxed_in": "r²SCAN", "before_relaxation": {"source": "a calculated one from the Materials Project", "left_out_as_compressed": true, "compared_with": "the relaxed cell, which is over 3% larger"}}, "values": {"formation_energy_eV_per_atom": -0.212, "energy_above_hull_meV_per_atom": 61, "cohesive_energy_eV_per_atom": 5.04, "band_gap_eV": 0.0, "states_at_fermi_level_per_eV_per_atom": 0.9, "unenhanced_sommerfeld_coefficient_mJ_per_K2_per_mol_of_atoms": 2.12, "density_g_per_cm3": 9.93, "volume_Å3_per_atom": 14.51, "magnetic_order": "ferrimagnetic", "kind_of_order_is_decided_in_this_method": true, "net_moment_μB_per_formula_unit": 20.26, "formation_energy_with_spin_orbit_eV_per_atom": -0.238, "band_gap_with_spin_orbit_eV": 0.0, "states_at_fermi_level_with_spin_orbit_per_eV_per_atom": 1.0, "dimensions_of_bonding": 3, "is_polar": false, "nearest_neighbours_Å": {"Fe–Si": 2.43, "U–Fe": 2.82}, "neighbours": {"U": "8 Fe (4 at 2.82 and 4 at 2.97 Å), 4 Si at 3.00 Å and 4 U at 3.62 Å [1 more Si at 3.39 Å]", "Fe1": "4 Si (1 at 2.53 and 3 at 2.59 Å), 6 Fe (3 at 2.57 and 3 at 2.92 Å) and 3 U at 2.82 Å", "Fe2": "3 Si at 2.43 Å, 6 Fe (3 at 2.54 and 3 at 2.57 Å) and 3 U at 2.97 Å", "Si1": "8 Fe at 2.53 Å [cube]", "Si2": "8 Fe (4 at 2.43 and 4 at 2.59 Å) and 4 U at 3.00 Å [icosahedron]"}, "lowest_mixture_of_other_formulas": [{"formula": "U2Fe3Si", "space_group": "P6_3/mmc", "share_of_atoms": 0.345, "formation_energy_eV_per_atom": -0.219, "structure_is_from": "the Materials Project"}, {"formula": "UFe2Si2", "space_group": "I4/mmm", "share_of_atoms": 0.338, "formation_energy_eV_per_atom": -0.42, "structure_is_from": "the Materials Project"}, {"formula": "UFe10Si2", "space_group": "Immm", "share_of_atoms": 0.318, "formation_energy_eV_per_atom": -0.174, "structure_is_from": "the Materials Project"}], "energy_above_that_mixture_meV_per_atom": 61}, "measured": ["Measurements find no magnetic order, by magnetic susceptibility (a Pauli paramagnet; Berthebaud et al., Journal of Solid State Chemistry, 2007)."], "notes_on_the_results": {"notes": ["The formation energy is relative to α-U, ferromagnetic bcc Fe and diamond Si.", "Another structure of this formula, one from the Materials Project in space group Fm-3m too, with much the same sites but 2% smaller in volume, lies 6 meV per atom below the crystal. That structure has a formation energy of −0.218 eV per atom and 14.3 Å³ per atom, and is listed with 29 atoms in its primitive cell. On its own mesh of k-points, that structure's gap is zero in r²SCAN."]}, "run_times": {"relaxation_and_ground_state": ["The learned potential PET-OMat, first guess at the structure, which DFT may not use (29 atoms): 10 s on 4 vCPUs (AMD EPYC).", "r²SCAN single point, 2 runs (29 atoms, spin-polarised): 67 s (3×3×3 k-mesh) and 86 s (4×4×4 k-mesh, light settings) on 4 vCPUs (AMD EPYC).", "r²SCAN single point (29 atoms, 5×5×5 k-mesh, spin-polarised, light settings): 11 min on 32 vCPUs (AMD EPYC).", "r²SCAN relaxation, 3 runs (29 atoms, 5×5×5 k-mesh, 10 steps): from 2.2 min to 24 min (spin-polarised) on 16 vCPUs (AMD EPYC), summing to 31 min.", "r²SCAN single point, 4 runs (29 atoms, light settings): from 18 s (5×5×5 k-mesh) to 36 s (4×4×4 k-mesh, spin-polarised) on 4 vCPUs (AMD EPYC), summing to 2.0 min.", "r²SCAN single point, 82 runs (spin-polarised): from 11 s to 5.7 min (both of those: 29 atoms, 5×5×5 k-mesh, light settings) on 16 vCPUs (AMD EPYC), summing to 1.9 h.", "r²SCAN single point with band energies (29 atoms, 6×6×6 k-mesh, bands at 29 k-points, spin-polarised): 49 s on 16 vCPUs (AMD EPYC).", "r²SCAN single point with density of states (29 atoms, 4×4×4 k-mesh, 8×8×8 k-mesh for the density of states, spin-polarised): 25 s on 16 vCPUs (AMD EPYC).", "r²SCAN+SOC single point with density of states (29 atoms, 4×4×4 k-mesh, 8×8×8 k-mesh for the density of states): 3.0 min on 16 vCPUs (AMD EPYC).", "Together these used 45 vCPU-hours."]}}